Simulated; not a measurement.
{"material": "amorphous Hf₅₂Ta₂₇Al₂₁ oxide", "family": "amorphous high-κ oxides", "design": {"base": "Hf", "second": "Ta", "second_percent": 27, "third": "Al", "third_percent": 21, "fourth": null, "fourth_percent": 0, "nitrogen": 0}, "nominal_atomic_percent": {"Al": 6.93, "Hf": 17.16, "O": 67.0, "Ta": 8.91}, "method": "One cell of this glass, which learned potentials quenched from the melt and DFT then relaxed. One cell's values scatter about the glass's. Springs kept the hot anions from pairing. So fast a quench leaves more disorder than a real glass has, and the composition may really crystallise or unmix. VASP then calculated the cells in r²SCAN+rVV10 at one k-point, without spin. A cell counts as relaxed if no force is over 0.15 eV/Å. A learned potential proposes how the ions follow a strain or a field, and directions in which it slides are pinned. That can leave one cell's modulus a fifth too high. The moduli are Voigt's averages, an upper bound. Neighbours are counted within 1.32 times the cation's usual distance to its three nearest anions, and their means are over the cations. The mean bond length averages each kind of bond's median. The formation energy is from the elements' crystals and molecules, whose runs had their own cutoff and k-meshes, with no correction. The electrons' responses are plain r²SCAN's. The spectrum is of independent electrons on a finer mesh, with the empty bands raised by HSE06's shift. Tauc's line is fitted where α is 30,000 to 200,000 per cm, and no gap is given where it ends well below the cells' lowest transitions. The index is at 633 nm, from ε∞ in a finite field, with that spectrum's dispersion.", "check_against_measurements": {"summary": "Against measurements on dense films and bulk glasses of oxides and oxynitrides, this method's mean error, and its root-mean-square error in a change, were: density 1% low and 5% (45 cases); Young's modulus 18% low and 21% (29 cases); index 1% high and 3% (34 cases); dielectric constant κ 3% low and 37% (76 cases); Tauc gap 13% low and 23% (31 cases, and 1 with no value). Over amorphous materials of all sorts, they were 1% high and 2% for 50 bond lengths, and 1% high and 13% for 53 coordination numbers. No formation energy or thermal conductivity was compared.", "properties": {"density": {"bar": "met", "least_change_taken_as_resolved": "12%"}, "Young's modulus": {"bar": "missed, with an error in a change of 21% (23% among films), against a bar of 11% and 64% for predicting no change", "least_change_taken_as_resolved": "26%"}, "refractive index": {"bar": "missed, with an error in a change of 4.1% among films, against a bar of 3.5% and 19% for predicting no change", "least_change_taken_as_resolved": "7%"}, "dielectric constant κ": {"bar": "missed, with an error in a change of 37% (45% among films), against a bar of 15% and 90% for predicting no change", "least_change_taken_as_resolved": "57%"}, "Tauc gap": {"bar": "missed, with an error in a change of 23%, against a bar of 9% and 39% for predicting no change", "least_change_taken_as_resolved": "26%"}, "mean bond length": {"bar": "missed, with an error in a change of 2.7% among films, against a bar of 2% and 22% for predicting no change", "least_change_taken_as_resolved": "4%"}, "mean coordination number": {"bar": "missed, with an error in a change of 13% (15% among films), against a bar of 10% and 69% for predicting no change", "least_change_taken_as_resolved": "17%"}}}, "atoms_in_the_cell": {"Al": 7, "Hf": 17, "O": 67, "Ta": 9}, "density_g_per_cm3": 7.835, "youngs_modulus_gpa": 140.621, "mean_coordination": 5.727, "mean_bond_length_angstrom": 2.013, "formation_energy_ev_per_atom": -3.413, "bulk_modulus_gpa": 132.44, "shear_modulus_gpa": 53.143, "failures": [], "structure_from_the_learned_potential": {"cubic_cell_side_angstrom": 10.803, "positions_angstrom": {"Al": [[0.658, 0.919, 6.156], [0.017, 8.232, 2.703], [8.722, 2.274, 0.941], [1.685, 6.549, 6.45], [2.97, 3.104, 2.722], [2.307, 1.128, 1.194], [0.19, 0.852, 2.704]], "Hf": [[8.659, 3.129, 7.532], [6.888, 4.636, 2.71], [9.399, 2.748, 4.502], [2.57, 6.74, 1.516], [0.257, 1.01, 9.799], [5.782, 5.349, 7.56], [3.802, 0.079, 4.332], [7.133, 0.919, 3.014], [7.048, 0.682, 9.78], [7.828, 8.295, 7.955], [7.679, 7.913, 2.581], [8.958, 6.274, 5.397], [1.217, 5.131, 4.098], [5.473, 6.996, 10.631], [4.563, 9.595, 1.363], [6.768, 0.211, 6.545], [10.707, 8.091, 10.643]], "O": [[3.366, 2.645, 1.046], [8.081, 0.868, 4.962], [0.919, 0.351, 7.928], [0.94, 6.76, 2.965], [3.34, 1.953, 7.68], [3.992, 2.413, 3.982], [10.43, 9.831, 9.608], [8.213, 9.494, 6.186], [7.514, 6.521, 6.811], [8.373, 3.994, 0.999], [1.492, 5.483, 7.817], [9.109, 1.592, 10.165], [4.425, 4.214, 6.568], [9.832, 8.07, 7.723], [1.294, 8.02, 9.22], [3.785, 8.088, 0.29], [2.743, 6.288, 5.064], [6.272, 8.503, 1.18], [3.74, 7.847, 2.838], [0.063, 9.906, 3.216], [4.256, 5.645, 0.706], [5.699, 0.543, 8.21], [3.075, 10.706, 2.27], [9.389, 1.693, 2.469], [3.546, 9.895, 8.273], [9.787, 6.31, 10.441], [2.592, 4.806, 2.653], [6.0, 9.126, 7.171], [5.324, 2.265, 9.843], [10.443, 4.077, 3.594], [0.617, 3.019, 9.556], [2.103, 8.188, 6.92], [0.051, 9.925, 6.037], [2.348, 0.905, 5.495], [1.483, 5.76, 0.078], [9.457, 8.091, 4.243], [5.068, 10.703, 10.61], [7.654, 9.71, 9.345], [7.463, 2.948, 3.635], [8.851, 4.285, 5.789], [7.954, 1.271, 7.85], [8.841, 4.307, 9.074], [4.901, 6.808, 6.271], [10.59, 1.035, 4.496], [3.336, 4.117, 9.445], [4.761, 7.165, 8.657], [7.251, 1.235, 1.032], [5.735, 3.516, 1.559], [1.59, 1.997, 2.677], [7.069, 6.165, 1.205], [2.451, 0.837, 10.217], [8.093, 9.944, 3.131], [9.445, 8.107, 1.552], [5.165, 0.946, 5.594], [0.157, 6.183, 5.622], [1.983, 3.626, 5.389], [8.127, 6.036, 3.597], [6.821, 3.74, 7.299], [0.549, 0.64, 0.939], [6.017, 4.958, 9.735], [4.017, 9.103, 5.317], [5.315, 5.403, 3.707], [6.23, 7.922, 4.022], [10.258, 2.272, 6.514], [5.459, 10.693, 3.027], [1.228, 8.369, 1.23], [7.376, 7.009, 9.506]], "Ta": [[4.211, 8.45, 7.227], [9.41, 10.035, 4.714], [1.583, 4.618, 9.426], [0.589, 9.16, 7.904], [3.514, 2.749, 5.885], [4.721, 3.742, 0.029], [8.212, 5.419, 10.422], [3.973, 0.809, 9.015], [4.614, 7.016, 4.34]]}}, "structure_relaxed_by_dft": {"cubic_cell_side_angstrom": 10.788, "positions_angstrom": {"Al": [[0.662, 0.914, 6.143], [0.022, 8.222, 2.701], [8.713, 2.266, 0.936], [1.683, 6.542, 6.419], [2.974, 3.1, 2.716], [2.284, 1.138, 1.189], [0.182, 0.862, 2.707]], "Hf": [[8.665, 3.117, 7.54], [6.88, 4.625, 2.707], [9.372, 2.745, 4.506], [2.569, 6.728, 1.525], [0.265, 1.016, 9.772], [5.785, 5.342, 7.555], [3.794, 0.068, 4.309], [7.11, 0.924, 3.003], [7.048, 0.688, 9.756], [7.814, 8.282, 7.946], [7.671, 7.902, 2.574], [8.939, 6.257, 5.39], [1.209, 5.112, 4.081], [5.464, 6.988, 10.627], [4.538, 9.576, 1.355], [6.758, 0.201, 6.53], [10.713, 8.073, 10.631]], "O": [[3.337, 2.652, 1.03], [8.071, 0.863, 4.949], [0.926, 0.358, 7.91], [0.944, 6.752, 2.961], [3.341, 1.949, 7.664], [3.996, 2.39, 3.962], [10.44, 9.819, 9.6], [8.204, 9.474, 6.182], [7.499, 6.51, 6.807], [8.345, 3.981, 1.014], [1.498, 5.483, 7.788], [9.094, 1.602, 10.13], [4.44, 4.196, 6.55], [9.82, 8.058, 7.721], [1.316, 7.998, 9.212], [3.77, 8.071, 0.276], [2.743, 6.292, 5.036], [6.25, 8.489, 1.186], [3.755, 7.864, 2.825], [0.058, 9.901, 3.206], [4.25, 5.633, 0.721], [5.697, 0.533, 8.193], [3.057, 10.696, 2.262], [9.353, 1.683, 2.476], [3.529, 9.888, 8.255], [9.772, 6.304, 10.406], [2.598, 4.8, 2.647], [5.997, 9.105, 7.171], [5.314, 2.26, 9.829], [10.405, 4.077, 3.576], [0.617, 3.027, 9.522], [2.101, 8.176, 6.899], [0.047, 9.909, 6.032], [2.345, 0.89, 5.477], [1.467, 5.777, 0.086], [9.456, 8.077, 4.225], [5.057, 10.677, 10.582], [7.657, 9.693, 9.341], [7.441, 2.944, 3.651], [8.844, 4.28, 5.799], [7.946, 1.261, 7.827], [8.828, 4.283, 9.088], [4.891, 6.786, 6.269], [10.568, 1.033, 4.493], [3.326, 4.133, 9.438], [4.754, 7.153, 8.652], [7.237, 1.232, 1.02], [5.703, 3.491, 1.585], [1.585, 2.002, 2.685], [7.054, 6.161, 1.214], [2.432, 0.831, 10.203], [8.075, 9.934, 3.117], [9.435, 8.088, 1.548], [5.153, 0.938, 5.581], [0.156, 6.175, 5.601], [1.99, 3.622, 5.369], [8.116, 6.019, 3.59], [6.83, 3.743, 7.3], [0.523, 0.681, 0.939], [6.019, 4.941, 9.745], [4.028, 9.074, 5.305], [5.306, 5.408, 3.696], [6.258, 7.911, 4.048], [10.254, 2.264, 6.505], [5.447, 10.656, 3.015], [1.241, 8.372, 1.24], [7.347, 6.993, 9.495]], "Ta": [[4.203, 8.429, 7.225], [9.393, 10.025, 4.701], [1.569, 4.637, 9.409], [0.6, 9.151, 7.894], [3.529, 2.733, 5.868], [4.713, 3.744, 0.037], [8.189, 5.412, 10.417], [3.975, 0.805, 9.013], [4.614, 7.027, 4.337]]}}, "run_times": ["melt and quench on the learned potential PET-MAD-S 1.6 (with VASP's single points, to correct its pressure), 6 runs (100 to 103 atoms): 6,365 to 7,003 s each on 4 vCPUs (AMD EPYC).", "r²SCAN+rVV10 relaxation in VASP, 6 runs (100 to 103 atoms): 386 to 1,543 s each on 16 vCPUs (AMD EPYC, Intel Xeon).", "r²SCAN response to a field in VASP, 4 runs (100 to 103 atoms): 962 to 2,536 s each on 16 vCPUs (AMD EPYC, Intel Xeon).", "r²SCAN+rVV10 force constants in VASP, 4 runs (100 to 103 atoms): 822 to 907 s each on 16 vCPUs (AMD EPYC).", "r²SCAN+rVV10 elastic constants in VASP, 6 runs (100 to 103 atoms): 959 to 1,941 s each on 16 vCPUs (AMD EPYC, Intel Xeon).", "HSE06 levels in VASP, 4 runs (100 to 103 atoms): 135 to 316 s each on 16 vCPUs (AMD EPYC, Intel Xeon).", "r²SCAN optical spectrum in VASP, 4 runs (100 to 103 atoms): 510 to 762 s each on 16 vCPUs (AMD EPYC, Intel Xeon)."]}